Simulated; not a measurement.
{"formula": "Ti3GeO8", "space_group": "C222", "property": "point defect", "of": {"defect": "interstitial Ge"}, "method": {"name": "r²SCAN supercell at one k-point, searched from several starting structures in PBEsol, relaxed in VASP, given its energies by single points in our DFT code, corrected for its size, and set against HSE06's band edges", "program": "VASP 6.6.1 for the supercells' structures, with our DFT code for their energies, our DFT code for the band edges and the permittivity, and pydefect 0.10.1 for the correction", "known_error": "This sort of defect wasn't checked systematically, but donors' levels deeper than 0.1 eV were 0.4 eV from measured ones on average, and anion vacancies' 0.6 eV; formation energies were 0.5 eV off for Schottky and Frenkel pairs, nearly all in halides, and a like calculation of neutral oxygen vacancies was 0.8 eV off. All those tests but the oxygen vacancies' had VASP's energies for the supercells, and not our DFT code's. The cells weren't relaxed again in our DFT code, which would usually change the energies only slightly. A capture's relaxation and emission peak are more sensitive to that."}, "notes": ["Charges from +4 to 0 were calculated, in a supercell of 72 atoms whose images lie 9.6 Å apart. There, at one mean-value k-point, away from Γ, VASP relaxed 19 defect structures with PBEsol, and then, with r²SCAN, the best at each charge that the defect held. A relaxation stops, often at its first step in the second functional, once it is predicted to gain under 4 meV more in the first or 8 meV in the second, and that gain is counted. One that runs out of steps may have up to 50 meV left. The size correction (after Kumagai and Oba) uses a static permittivity of 21 to 34 by axis.", "The remaining notes are on the crystal's structure and ground state.", "The gap in r²SCAN is typically 20 to 30% too narrow, by our tests."], "caution": "Some of these results are doubtful; see the notes after them.", "values": {"host_band_gap_eV": 3.96, "stable_charges": [4, 3, 2, 1], "further_charges_may_be_stable": true, "transition_levels": [{"charges": "+4/+3", "above_valence_band_eV": 3.49, "below_conduction_band_eV": 0.48, "kind": "electron localised at the defect"}, {"charges": "+3/+2", "above_valence_band_eV": 3.66, "below_conduction_band_eV": 0.31}, {"charges": "+2/+1", "above_valence_band_eV": null, "below_conduction_band_eV": null}], "formation_energy_with_fermi_level_at_valence_band_top_eV": {"+4": -10.96, "+3": -7.47, "+2": -3.81, "+1": null}, "formation_energy_with_fermi_level_in_mid_gap_eV": -3.03, "growth_for_these_energies": {"favours_the_defect": "most", "chemical_potentials_from_elements_at_0_K_eV": {"Ge": 0.0}, "in_equilibrium_with": ["the phases into which the crystal would decompose, in its place", "elemental Ge"]}, "opposite_growth": {"chemical_potentials_from_elements_at_0_K_eV": {"Ge": -3.25}, "in_equilibrium_with": ["the phases into which the crystal would decompose, in its place", "O₂ gas at 1000 K and 1 bar", "solid GeO₂ from the Materials Project"], "adds_to_formation_energy_eV": 3.25}, "unpaired_electrons": {"+4": 0, "+3": 1, "+2": 0}, "capture_of_a_carrier": {"charge_before": 3, "captures": "hole", "zero_phonon_line_eV": 3.49, "relaxation_energy_eV": 0.92, "mean_phonon_energy_meV": 79, "huang_rhys_factor": 11.6, "classical_barrier_to_nonradiative_capture_eV": 1.8, "emission_peak_if_radiative_eV": 2.57, "emission_width_at_300_K_eV": 0.66}}, "structure": {"cell": {"a": 5.296, "b": 9.565, "c": 5.297}, "sites": [["Ti", "2a", 0, 0, 0], ["Ti", "4k", 0.25, 0.25, 0.7498], ["Ge", "2c", 0.5, 0, 0.5], ["O", "4g", 0, 0.2047, 0], ["O", "4h", 0, 0.301, 0.5], ["O", "8l", 0.2472, 0.4593, 0.7456]], "relaxed_in": "r²SCAN", "starting_structure": "a calculated one from the Alexandria database"}, "ground_state": {"method": "r²SCAN", "program": "our DFT code", "energy_above_hull_meV_per_atom": 30, "magnetic_order": "none"}, "notes_on_the_results": {"notes": ["Aligned by the mean electrostatic potential, HSE06's valence-band top lies 0.69 eV below r²SCAN's, and its conduction-band bottom 0.50 eV above r²SCAN's, whose gap is 2.77 eV with the supercell's settings. Unless it is said below, a deep level stays put while those edges move, so its depth changes by that edge's shift.", "The formation energies and levels are from single points in our DFT code with r²SCAN, at the same k-point, on the structures that VASP relaxed: the perfect cell's and the defect's at charges of +4, +3, +2, +1 and 0, and also as the trapped electron distorts it. The elements' energies are our DFT code's too, as the chemical potentials are. The structures, the spins, the orbitals that decide which states count, the band masses and the relaxation that follows a capture are VASP's. So are r²SCAN's own gap and band edges above, and the energy by which the perfect crystal traps a carrier, which therefore compares only roughly with the energies here.", "At the level (+4/+3) the electron is localised on a pair of Ti that were 2.97 Å apart. Its energy is taken from the orbital that it fills, in the distorted cell with that orbital empty, since r²SCAN would spread it out, and moves with the conduction-band bottom from r²SCAN to HSE06. The level (+2/+1) isn't settled: at a charge of +1, its electron might trap itself in so polar a crystal, and no distortion that would trap it was calculated. It isn't known whether the defect can turn negative.", "At a charge of +2, it has 4 O at 1.86 to 1.99 Å. At a charge of +4, it has 5 O at 1.80 to 1.84 Å, and one O atom has moved 0.7 Å towards it. At a charge of +3 the defect has the localised electron. It is shared by two Ti, which close from 2.97 to 2.79 Å and hold 42% and 38% of its orbital.", "These energies put the crystal 30 meV per atom above its competing phases of other formulas, which is within the functional's error, so it is taken as level with them, which narrows the chemical potentials' range or fixes them.", "At a charge of +3 the defect can capture a hole from the valence-band top, which frees 3.49 eV. The atoms then move, by 1.6 amu^½ Å in mass-weighted distance, and give 0.92 eV to phonons, so the emission peaks at 2.57 eV. Of that relaxation, 0.44 eV is the correction for the cell's size, mostly for the ions' polarisation beyond it. The motion and its forces are only those within the cell. By the forces that set off that motion, the phonons' mean energy is 79 meV, and so the Huang–Rhys factor is 12. That makes the band 0.63 eV wide at half its height in the cold, and 0.66 eV at 300 K. The two states' parabolas cross 1.8 eV up, which is the classical barrier to capture without light. Any error in HSE06's gap passes into these energies. Stiff modes rule the phonons' mean energy, so the Huang–Rhys factor is a lower bound. The hole is taken from its band's edge, though by this method it first traps itself in this crystal, by 0.54 eV, which would lower the zero-phonon line by as much. In our tests in GaN, this method's emission peaks were 0.15 to 0.9 eV too low.", "These further numbers aren't settled. A state at a charge of 0 isn't counted, since this method can't put a further, loosely held electron on the same footing as the trapped first one. If it is counted, then by r²SCAN's own states, at +4, +3, +2, +1 and 0, without the trapped one, (+1/0) lies 0.86 eV inside the conduction band, and (+2/+1) lies 1.10 eV inside the conduction band. A carrier in a wide orbital is counted from its band edge there, and moves with it from r²SCAN to HSE06. The energy of so spread an electron depends on the cell. At its one k-point, the perfect crystal's lowest empty level lies 0.30 eV above the conduction-band bottom.", "Whether a charge more negative than +1 is stable isn't known, since that turns on an energy that this method can't give.", "These numbers aren't settled, and are only for information. With the Fermi level at the valence-band top, the formation energy came out at 0.08 eV or less at a charge of +1 and 4.03 eV or less at 0. A bound isn't a run's energy, but that of the next charge with a weakly bound carrier added.", "O₂ is taken as no richer than at 1000 K and 1 bar, and all else is at 0 K. With the Fermi level less than 2.74 eV above the valence-band top its energy is below zero, so it would form until it had pushed the Fermi level back.", "The size correction reaches 1.7 eV, so the energy at a charge of +4 is less sure. The charge +3 is stable by only 0.09 eV, which is within this method's error, so it may not be stable at all. Only its likeliest places were calculated, so a lower one may have been missed. Only the nearest neighbours are listed, so longer bonds may be left out. In such a compound of Ti, HSE06's gap may be too wide as well as too narrow, and the levels' depths err with it. The edges' error also passes into the formation energies of charged states, and of those with a shallow or localised carrier."]}, "run_times": {"this_property": ["Our DFT code, r²SCAN single point, 8 runs: from 13 s (12 atoms, 72 k-points) to 76 s (73 atoms, 1 k-point, spin-polarised, charged cell) on 4 vCPUs (Intel Xeon), summing to 5.5 min.", "Our DFT code, HSE06 single point with band energies (12 atoms, 90 k-points, bands at 4 k-points): 68 s on 16 vCPUs (AMD EPYC).", "Our DFT code, r²SCAN single point with band energies, 2 runs (12 atoms, 162 k-points): 10 s (bands at 4 k-points) and 33 s (bands at 16 k-points) on 4 vCPUs.", "Our DFT code, r²SCAN DFPT Γ-point phonons, permittivity and Born charges with their ground state (12 atoms, 5×5×5 k-mesh, further k-points of its own for the field's response): 3.0 min on 4 vCPUs (Intel Xeon Platinum 8488C).", "pydefect, finite-size charge corrections, 27 runs: 2 to 6 s each on 4 vCPUs, summing to 66 s.", "Its runs, timed or not, include those on the perfect crystal, and any on an element, but not those behind its hull of competing phases."]}}